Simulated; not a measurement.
{"formula": "Pr2Mn3Sb4S12", "space_group": "P-1", "property": "Mössbauer parameters", "of": {"nucleus": "121Sb"}, "method": {"name": "r²SCAN", "program": "our DFT code", "known_error": "In our tests its isomer shifts missed 16 measured ones by 0.5 mm/s on average, and its quadrupole couplings missed 83 measured ones of various elements, three of them Sb's, by 10% in the median."}, "notes": ["The parameters are for atoms at rest. Velocities are for the γ ray of 37.13 keV. The coupling is eQVzz, for the ground level's tabulated quadrupole moment Q of −543 mb (Stone, IAEA, INDC(NDS)-0833, 2021). A site's number counts its element's sites in the structure's order.", "The hyperfine field rests on the calculated magnetic order, leaves out its orbital and dipolar parts, and isn't given as a value. At Sb in Pd₂MnSb it was 15% too large (Phys. Rev. C 13, OSTI 7362589).", "The isomer shift is against InSb, from the density at the nucleus by a straight line that is fitted to the measured shifts of 16 sites. In our tests that line put InSb itself at +0.47 mm/s, and not at zero. How well it ranks similar crystals hasn't been tested. Any hyperfine field from the 4f moments of Pr is left out.", "Spin–orbit coupling is left out, which can move the gradients at and beside Sb. In our tests it moved some heavy elements' by next to nothing, and Bi's in Bi₂Se₃ by over half.", "The gradients are those of the magnetic state, whose order, uneven filling of the orbitals or slight distortion can give a site a gradient or an asymmetry that the structure's symmetry forbids.", "The remaining notes are on the crystal's structure and ground state.", "Pr is calculated as trivalent, with its 4f electrons held in the core, so their moment and levels are left out. Its PAW file is pslibrary's, regenerated with an added f projector that was set by agreement with VASP.", "The ground state's values with spin–orbit coupling are our DFT code's without it, plus the changes that VASP finds in r²SCAN, since our DFT code can't add it with our PAW files that hold 4f electrons in the core.", "r²SCAN can choose the wrong magnetic order, or give one to a crystal that really has none."], "caution": "The crystal's structure or ground state is in some doubt; see the notes after the results.", "values": {"sites": {"Sb1": {"isomer_shift_mm_per_s": -7.07, "quadrupole_coupling_mm_per_s": 6.74, "Vzz_1e21_V_per_m2": -15.4, "asymmetry": 0.22, "Vzz_axis": "at 14° to its shortest bond (to S)", "contact_hyperfine_field_T": null}, "Sb2": {"isomer_shift_mm_per_s": -5.82, "quadrupole_coupling_mm_per_s": 8.78, "Vzz_1e21_V_per_m2": -20.0, "asymmetry": 0.37, "Vzz_axis": "at 37° to its shortest bond (to S)", "contact_hyperfine_field_T": null}}, "mean_isomer_shift_mm_per_s": -6.44}, "structure": {"cell": {"a": 3.925, "b": 10.238, "c": 12.189, "alpha": 93.56, "beta": 98.19, "gamma": 100.91}, "sites": [["Pr", "2i", 0.1187, 0.3441, 0.861], ["Mn", "1a", 0, 0, 0], ["Mn", "2i", 0.2297, 0.9952, 0.3831], ["Sb", "2i", 0.2702, 0.7378, 0.8199], ["Sb", "2i", 0.4735, 0.6653, 0.4494], ["S", "2i", 0.0953, 0.4722, 0.6493], ["S", "2i", 0.136, 0.0842, 0.1967], ["S", "2i", 0.1847, 0.8629, 0.5442], ["S", "2i", 0.2633, 0.439, 0.1038], ["S", "2i", 0.4139, 0.8223, 0.0224], ["S", "2i", 0.4864, 0.195, 0.709]], "relaxed_in": "r²SCAN", "starting_structure": "a measured one from the Crystallography Open Database"}, "ground_state": {"method": "r²SCAN", "program": "our DFT code", "energy_above_hull_meV_per_atom": 9, "magnetic_order_without_4f_moments": "antiferromagnetic"}, "notes_on_the_results": {"notes": ["At Sb1 the calculation gives a contact hyperfine field of size 1.7 T.", "At Sb2 the calculation gives a contact hyperfine field of size 0.3 T.", "By Löwdin's projections, Sb1's valence shell holds 1.89 s and 2.29 p electrons, of which the p orbital along the axis of Vzz holds 0.83 electrons, and the two across it 0.73 each on average; Sb2's valence shell holds 1.85 s and 2.38 p electrons, of which the p orbital along the axis of Vzz holds 0.89 electrons, and the two across it 0.74 each on average. These counts move charge from anions to cations, so they compare only between sites with like neighbours, and to about 0.03 electron. In our tests an imbalance of under 0.2 electron followed the gradient poorly. In a few test crystals an s electron was worth about −19 mm/s of shift, and a p electron +1.", "The remaining notes are on the crystal's structure and ground state.", "The crystal's relaxation began in space group C2/m with 21 atoms in the primitive cell, and didn't keep that symmetry.", "Without a U, the gap in r²SCAN of a compound with moments on an open d shell can be several times too narrow."]}, "run_times": {"this_property": ["Our DFT code, r²SCAN single point with electric field gradients (42 atoms, 48 k-points, spin-polarised): 1.8 min on 16 vCPUs (AMD EPYC).", "Our DFT code, r²SCAN single point (42 atoms, 48 k-points, spin-polarised): 2.4 min on 16 vCPUs (AMD EPYC).", "Together these used 67 vCPU-minutes."]}}